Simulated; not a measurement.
{"formula": "Ba2MgWO6", "space_group": "Fm-3m", "property": "the gap and the moments in a hybrid functional", "method": {"name": "a hybrid functional, starting from the crystal as relaxed in r²SCAN", "program": "dft", "settings": {"hybrid": "r2SCAN0"}, "run_in": "r²SCAN0", "as_run": ["The DFT code calculated the crystal as relaxed in r²SCAN, with no atom moved, in r²SCAN0, which has 25% exact exchange at every range, with the rest of exchange and correlation from r²SCAN."], "in_general": "Bands and any moments are made self-consistent in the hybrid from the ground state's magnetic order, with atoms held and without spin–orbit coupling. The less a crystal screens, the more exact exchange it needs. In our tests against 125 nonmagnetic solids' measured gaps, HSE06 was mostly nearer where PBE0 gave under 5 eV, which averaged 0.5 too wide. PBE0 was nearer above. Beyond 6.5 eV both fell short. The DFT code gives the levels and the moments, and our own scripts find the band edges among them."}, "notes": ["The DFT code calculated the crystal as relaxed in r²SCAN, with no atom moved, in r²SCAN0, which has 25% exact exchange at every range, with the rest of exchange and correlation from r²SCAN."], "values": {"band_gap_by_r²SCAN0_in_eV": 5.36}, "structure": {"cell": {"a": 8.113}, "sites": [["Ba", "8c", 0.25, 0.25, 0.25], ["Mg", "4a", 0, 0, 0], ["W", "4b", 0.5, 0.5, 0.5], ["O", "24e", 0.262, 0, 0]], "relaxed_in": "r²SCAN", "starting_structure": "a measured one from the Crystallography Open Database"}, "notes_on_the_results": {"notes": ["Band gap (r²SCAN0): 5.36 eV, indirect, from Γ to X. The least direct gap is 5.42 eV, at X. r²SCAN's own gap is 3.33 eV, and its least direct gap is 3.38 eV."]}, "run_times": {"this_calculation": ["r²SCAN0 single point (10 atoms, 4×4×4 k-mesh): 10 s on 16 vCPUs (Intel Xeon)."]}}